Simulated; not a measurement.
{"formula": "Ca4Bi6O13", "space_group": "Amm2", "property": "Seebeck coefficient against doping and temperature", "of": {"carriers": "electrons"}, "method": {"name": "Boltzmann equation at a constant relaxation time, on r²SCAN's bands with spin–orbit coupling", "program": "The DFT code and BoltzTraP2 26.3.1", "known_error": "In our only tests with gaps over 1 eV in r²SCAN, on three oxides and TiCoSb, whose gaps reach 2.2 eV, it fell short of all 14 measured coefficients, typically by a third. Our checks add no k-points between the lines that a note describes, so a value can occasionally be off by several times what they show, above all where many bands cross near an edge, as in a supercell."}, "notes": ["Each mass is that of one parabolic band with as many electrons and the same conductivity or Seebeck coefficient.", "While one sign of carrier conducts, the coefficient depends on how the relaxation time changes with energy, and not on its length. The second set of values has scattering in proportion to the density of states, which in doped crystals missed measurements by more, nearly always falling short, and sometimes had the wrong sign.", "The highest power factor is sought among the dopings of 10¹⁷ to 10²¹ per cm³ that give the coefficient the carriers' own sign, and leave the Fermi level within 0.5 eV of the gap.", "Doping only moves the Fermi level in the static crystal's bands, which is crude at 10²¹ per cm³. Phonon drag and polarons are left out, and whether the crystal can be so doped or so heated isn't calculated.", "The remaining notes are on the crystal's structure and ground state.", "With spin–orbit coupling a gap in r²SCAN is usually too narrow, so it needn't be nearer the real one than the gap without."], "caution": "Some of these results are doubtful; see the notes after them.", "structure": {"cell": {"a": 7.229, "b": 17.473, "c": 5.935}, "sites": [["Ca", "8f", 0.2469, 0.2147, 0], ["Bi", "4c", 0.2723, 0, 0.0707], ["Bi", "4d", 0, 0.1118, 0.5495], ["Bi", "4e", 0.5, 0.1136, 0.558], ["O", "2a", 0, 0, 0.168], ["O", "4d", 0, 0.217, 0.7156], ["O", "4e", 0.5, 0.2203, 0.706], ["O", "8f", 0.2433, 0.1536, 0.3559], ["O", "8f", 0.267, 0.0895, 0.8401]], "relaxed_in": "r²SCAN", "starting_structure": "a calculated one from the Materials Project"}, "values": {"net_doping_per_cm3": [1e+18, 1e+19, 1e+20, 1e+21], "seebeck_coefficient_microvolt_per_K": {"300 K": [-542, -343, -144, -22], "600 K": [-603, -405, -208, -40], "900 K": [-640, -442, -244, -58]}, "seebeck_coefficient_with_scattering_by_density_of_states_microvolt_per_K": {"300 K": [-527, -328, -130, -42], "600 K": [-581, -382, -184, -47], "900 K": [-618, -420, -223, -50]}, "seebeck_coefficient_by_axis_microvolt_per_K": {"a": {"300 K": [-544, -345, -146, -24], "600 K": [-606, -408, -211, -41], "900 K": [-643, -445, -247, -58]}, "b": {"300 K": [null, null, null, null], "600 K": [null, null, null, null], "900 K": [null, null, null, null]}, "c": {"300 K": [-520, -322, null, null], "600 K": [null, null, null, null], "900 K": [null, null, null, null]}}, "conductivity_over_relaxation_time_1e18_per_ohm_m_s": {"300 K": [0.057, 0.58, 6.0, 48], "600 K": [0.058, 0.58, 5.7, 45], "900 K": [0.055, 0.55, 5.4, null]}, "conductivity_over_relaxation_time_by_axis_1e18_per_ohm_m_s": {"a": {"300 K": [0.16, 1.6, 17, 140], "600 K": [0.16, 1.6, 16, 130], "900 K": [0.15, 1.5, 15, 120]}, "b": {"300 K": [null, null, null, null], "600 K": [null, null, null, null], "900 K": [null, null, null, null]}, "c": {"300 K": [0.016, 0.15, null, null], "600 K": [null, null, null, null], "900 K": [null, null, null, null]}}, "fermi_level_above_the_conduction_band_bottom_eV": {"300 K": [-0.1, -0.04, 0.04, 0.28], "600 K": [-0.25, -0.13, 0.01, 0.29], "900 K": [-0.41, -0.23, -0.04, 0.28]}, "conductivity_mass_in_electron_masses": {"300 K": [0.49, 0.49, 0.47, 0.59], "600 K": [0.49, 0.49, 0.49, 0.62], "900 K": [0.52, 0.52, 0.52, null]}, "seebeck_mass_in_electron_masses": {"300 K": [1.5, 1.4, 1.2, 0.74], "600 K": [1.2, 1.2, 1.1, 0.67], "900 K": [1.0, 1.0, 1.0, 0.65]}, "highest_power_factor_over_relaxation_time_1e10_W_per_m_K2_s": {"300 K": 13, "600 K": 26, "900 K": null}, "doping_at_that_power_factor_per_cm3": {"300 K": 8e+19, "600 K": 2e+20, "900 K": null}, "seebeck_coefficient_at_that_power_factor_microvolt_per_K": {"300 K": -167, "600 K": -167, "900 K": null}, "gap_of_these_bands_eV": 2.15}, "ground_state": {"method": "r²SCAN", "program": "dft", "energy_above_hull_meV_per_atom": 4, "magnetic_order": "none"}, "notes_on_the_results": {"notes": ["The bands have a gap of 2.15 eV, against a gap of 2.27 eV without spin–orbit coupling.", "Within 0.3 eV of their bottom, the conduction bands have minima at Γ (one valley).", "The sums count the calculated bands' states within 1.2 eV of the band edges, with BoltzTraP2's limit on the Fermi function's argument (fd._FD_XMAX) set to 60. For the second set, our script finds the mean squared velocity at each energy in bins of 0.005 meV, on up to eight randomly shifted k-meshes.", "BoltzTraP2 interpolated the bands from 3,187 k-points that symmetry leaves distinct, and misses further points near the edges by about 1 meV. The crystal's lattice planes lie up to 8.7 Å apart, so each k-point near a band edge was put on a line of 16 across the zone, at right angles to those planes. As a check, the sums were repeated with lines of half as many, and with a Fourier series that is smoother from one line to the next, each time with other random shifts. That changes the given tables of Seebeck coefficients and conductivities by 5% or less, with a coefficient's size taken as at least 86 μV/K and at most 500. Any that it changes by over 5%, or doesn't give, is null, as is an axis's coefficient wherever its conductivity is. So is any mass or power factor that rests on one, or itself changes by over 10%, or whose best doping isn't settled.", "The values without an axis are for grains of all orientations side by side. It can conduct under 5% as well along b and along c as it does at best, so the coefficient there is of little use.", "The remaining notes are on the crystal's structure and ground state.", "The crystal's relaxation began in space group Pm with 23 atoms in the primitive cell, and ended within 0.03 Å of the higher symmetry of space group Amm2.", "Without spin–orbit coupling, a wide gap in r²SCAN of an oxide of Bi is typically within about 10% of the measured edge of absorption."]}, "run_times": {"this_property": ["r²SCAN+SOC single point with band energies, 6 runs (23 atoms, 24 k-points): from 68 s (bands at 39 k-points) to 3.4 min (bands at 127 k-points) on 16 vCPUs (AMD EPYC), summing to 17 min.", "r²SCAN+SOC single point with band energies, 14 runs (23 atoms, 24 k-points): from 3.1 min to 19 min (both of those: bands at 182 k-points) on 16 vCPUs (Intel Xeon), summing to 1.7 h.", "BoltzTraP2, band interpolation and Boltzmann transport (23 atoms, 20 bands, 3,187 irreducible k-points): 2.7 min on 16 vCPUs (Intel Xeon).", "BoltzTraP2, band interpolation and Boltzmann transport, 2 runs (23 atoms, 20 bands): 2.2 min (1,599 irreducible k-points) and 2.2 min (3,187 irreducible k-points) on 4 vCPUs (AMD EPYC).", "BoltzTraP2, band interpolation and search for valleys (23 atoms, 20 bands, 647 irreducible k-points): 25 s on 4 vCPUs (AMD EPYC).", "Together these used 33 vCPU-hours."]}}